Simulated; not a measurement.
{"formula": "K2Sc2ZrS6", "space_group": "C2/m", "property": "band gap under pressure", "method": {"name": "r²SCAN+rVV10, from cells of slightly less and more volume with the shape and atoms relaxed, at 0 K", "program": "dft", "known_error": "In our tests of r²SCAN on nine mostly stiff crystals without moments, the gap's dE/d ln V was on average 1.0 eV from the measured one and its dE/dP 7 meV per GPa, though a soft crystal's error per GPa can be many times that."}, "notes": ["The remaining notes are on the crystal's structure and ground state.", "The gap in r²SCAN+rVV10 is typically 20 to 30% too narrow, by our tests."], "caution": "Some of these results are doubtful; see the notes after them.", "structure": {"cell": {"a": 6.477, "b": 11.212, "c": 7.714, "beta": 106.37}, "sites": [["K", "4g", 0, 0.1674, 0], ["Sc", "4h", 0, 0.3332, 0.5], ["Zr", "2c", 0, 0, 0.5], ["S", "4i", 0.2674, 0, 0.308], ["S", "8j", 0.2305, 0.1653, 0.6923]], "relaxed_in": "r²SCAN+rVV10", "starting_structure": "a calculated one from the Alexandria database"}, "values": {"gap_slope_with_pressure_meV_per_GPa": -45.4, "gap_slope_with_log_volume_eV": 2.0, "least_direct_gap_slope_with_log_volume_eV": 0.54, "hydrostatic_bulk_modulus_GPa": 44.0}, "ground_state": {"method": "r²SCAN+rVV10", "program": "dft", "energy_above_hull_meV_per_atom": 0, "band_gap_eV": 1.84, "magnetic_order": "none"}, "notes_on_the_results": {"notes": ["With 2% less and more volume (steps of 0.02 in ln V), and the shape and atoms relaxed, the pressure changes by +0.92 and −0.84 GPa, which is a bulk modulus of 44.0 GPa. Each 1% of volume changes a by 0.26%, b by 0.24% and c by 0.48%, and the angles too.", "The r²SCAN+rVV10 gap changes by −41 meV when squeezed and by +39 meV when stretched, so dE/d ln V is 2.00 eV and dE/dP is −45.4 meV per GPa.", "The least direct gap changes by −12 meV when squeezed and by +10 meV when stretched, so its dE/d ln V is 0.54 eV and its dE/dP is −12.3 meV per GPa.", "A slope of under 1 eV in the volume is within the method's error, so even its sign is unsure."]}, "run_times": {"this_property": ["r²SCAN+rVV10 relaxation in a fixed cell, 7 runs (11 atoms, 180 k-points): from 11 s (2 steps) to 20 s (4 steps) on 16 vCPUs (Intel Xeon), summing to 1.8 min.", "r²SCAN+rVV10 single point with band energies, 3 runs (11 atoms, 36 k-points, bands at 57 k-points): 5 to 10 s each on 16 vCPUs (Intel Xeon), summing to 21 s.", "Together these used 34 vCPU-minutes."]}}